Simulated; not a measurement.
{"formula": "NaBaB5O9", "space_group": "P2_1/c", "property": "Bader charges", "method": {"name": "r²SCAN, with Bader's analysis of the density", "program": "our DFT code", "known_error": "In our tests on over 100 crystals, our DFT code's and VASP's mean charges of an element differed by 0.01 e in the median, and by about 0.3 e at most, in perchlorates, where our DFT code's match a calculation with all the electrons."}, "notes": ["Sites are numbered by element in the order of the structure's list, and are given only where an element's atoms differ by 0.05 e or more.", "A Bader charge is not an oxidation state: in a salt it's usually smaller, and in an alloy it also counts how the atoms share the space.", "Our own script averages the atoms' charges, and gives any maximum of the density on a bond between two like atoms of a non-metal or metalloid to those atoms.", "The remaining notes are on the crystal's structure and ground state.", "The gap in r²SCAN is typically 20 to 30% too narrow, by our tests."], "structure": {"cell": {"a": 6.592, "b": 13.967, "c": 8.42, "beta": 105.07}, "sites": [["Na", "4e", 0.0417, 0.0812, 0.3578], ["Ba", "4e", 0.4151, 0.7154, 0.4431], ["B", "4e", 0.0354, 0.1507, 0.8467], ["B", "4e", 0.0707, 0.2486, 0.6072], ["B", "4e", 0.3092, 0.5554, 0.7543], ["B", "4e", 0.3169, 0.1128, 0.711], ["B", "4e", 0.3979, 0.5561, 0.1492], ["O", "4e", -0.0036, 0.1759, 0.0059], ["O", "4e", 0.0202, 0.7357, 0.7653], ["O", "4e", 0.1004, 0.5682, 0.722], ["O", "4e", 0.2265, 0.1885, 0.5856], ["O", "4e", 0.2518, 0.1258, 0.8597], ["O", "4e", 0.2594, 0.02, 0.6329], ["O", "4e", 0.3306, 0.6457, 0.1277], ["O", "4e", 0.3845, 0.036, 0.3001], ["O", "4e", 0.449, 0.6272, 0.7467]], "relaxed_in": "r²SCAN", "starting_structure": "a calculated one from the Materials Project"}, "values": {"mean_charges_e": {"Na": 0.91, "Ba": 1.67, "B": 2.42, "O": -1.63}, "charges_of_unlike_sites_e": {"O1": -1.63, "O2": -1.63, "O3": -1.63, "O4": -1.64, "O5": -1.63, "O6": -1.65, "O7": -1.6, "O8": -1.65, "O9": -1.63}, "mean_basin_volumes_Å3": {"Na": 9.2, "Ba": 24.6, "B": 1.4, "O": 15.8}}, "ground_state": {"method": "r²SCAN", "program": "our DFT code", "energy_above_hull_meV_per_atom": 0, "magnetic_order": "none"}, "notes_on_the_results": {"notes": ["The basins leave out 2% of the cell, where the density is under 0.001 electrons per bohr³."]}, "run_times": {"this_property": ["Our DFT code, r²SCAN single point with Bader charges (64 atoms, 60 k-points): 59 s on 16 vCPUs (AMD EPYC)."]}}